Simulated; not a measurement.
{"formula": "CsPuGeTe3", "space_group": "P2_1/m", "property": "effective masses", "method": {"name": "r²SCAN+rVV10 without spin–orbit coupling or phonons, as the bare bands' conductivity masses, averaged over each edge's carriers at 300 K", "program": "The DFT code and BoltzTraP2 26.3.1", "known_error": "We have no test on magnets or on f bands, whose masses depend strongly on the functional."}, "notes": ["A carrier's mass is the harmonic mean over directions.", "The distance to the next band is the least at one k-point, among the states within 0.1 eV of the edge.", "A density-of-states mass is that of one band with both spins which would hold as many carriers.", "The moments are held in their order, which a real crystal may have lost at 300 K. Another order, even of nearly the same energy, can halve or double a heavy mass.", "In reality an actinide's 5f bands are much changed by spin–orbit coupling and by correlation, which are left out, so the figures for any edge that is made of them are only a rough guide.", "Coordinates of k are in the reciprocal axes of the conventional cell.", "The remaining notes are on the crystal's structure and ground state.", "A partly filled 5f shell has several states in r²SCAN, and a calculation can end in one that is up to 0.1 eV per atom above the lowest, with another gap and another ranking of the magnetic orders.", "With moments on an open 5f shell, the gap in r²SCAN+rVV10 was typically one to two thirds of HSE06's in our tests, both without spin–orbit coupling, which may narrow them.", "With spin–orbit coupling a gap in r²SCAN+rVV10 is usually too narrow, so it needn't be nearer the real one than the gap without.", "r²SCAN+rVV10 can choose the wrong magnetic order, or give one to a crystal that really has none."], "caution": "Some of these results are doubtful; see the notes after them.", "structure": {"cell": {"a": 9.622, "b": 4.328, "c": 12.327, "beta": 112.74}, "sites": [["Cs", "2e", 0.2305, 0.25, 0.2812], ["Pu", "2e", 0.6282, 0.25, 0.1621], ["Ge", "2e", 0.1196, 0.25, 0.5513], ["Te", "2e", 0.1166, 0.25, 0.7662], ["Te", "2e", 0.6236, 0.25, 0.9064], ["Te", "2e", 0.6785, 0.25, 0.4315]], "relaxed_in": "r²SCAN+rVV10", "starting_structure": "a calculated one from the Alexandria database"}, "values": {"electron_mass_mₑ": 0.83, "electron_masses_by_direction_mₑ": {"along b": 0.31, "at 6° from a": 3.1, "at 6° from the normal to the ab plane": 22}, "electron_density_of_states_mass_mₑ": 1.6, "effective_density_of_conduction_states_at_300_K_per_cm3": 5e+19, "conduction_bottom_at": "zone-boundary point k = (0, 0, 0.5)", "distance_to_the_next_conduction_band_of_its_spin_eV": 0.0, "distance_to_the_conduction_bottom_of_the_other_spin_eV": 0.0, "hole_mass_mₑ": 2.2, "hole_masses_by_direction_mₑ": {"along b": 0.94, "at 4° from the normal to the ab plane": 4.3, "at 4° from a": 20}, "hole_density_of_states_mass_mₑ": 3.2, "effective_density_of_valence_states_at_300_K_per_cm3": 1.4e+20, "valence_top_at": "zone-boundary point k = (0, 0, 0.5)", "distance_to_the_next_valence_band_of_its_spin_eV": 0.0, "distance_to_the_valence_top_of_the_other_spin_eV": 0.44}, "ground_state": {"method": "r²SCAN+rVV10", "program": "dft", "energy_above_hull_meV_per_atom": 36, "magnetic_order": "ferromagnetic", "kind_of_order_is_decided_in_this_method": false}, "notes_on_the_results": {"notes": ["HSE06 puts the valence top near k = (0, 0.05, 0), so the holes' masses may differ from these.", "The gap of these bands, 0.53 eV, is well under HSE06's, 1.05, so their edges may be other states than the real ones, or have other shapes.", "The remaining notes are on the crystal's structure and ground state.", "The ground state's moments on plutonium are the spins alone, without the orbital moments that spin–orbit coupling brings. The real moments on plutonium, and their order, may be quite different, or they may vanish.", "The magnetic order is undecided, since the lowest states are too close to rank with confidence."]}, "run_times": {"this_property": ["r²SCAN+rVV10 single point with band energies, 6 runs (12 atoms, 108 k-points, spin-polarised): from 4.1 min (bands at 253 k-points) to 8.4 min (bands at 320 k-points) on 16 vCPUs (Intel Xeon), summing to 37 min.", "BoltzTraP2, band interpolation and Boltzmann transport (12 atoms, 13 bands, 679 irreducible k-points): 18 s on 4 vCPUs (AMD EPYC).", "Together these used 10 vCPU-hours."]}}